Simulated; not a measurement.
{"material": "amorphous SiO₂/largely crystalline HfO₂ with an oxide layer of 50% Be and 50% Cs", "family": "dipole layers between amorphous silica and largely crystalline hafnia", "design": {"dopant": "Cs", "codopant": "Be", "share": 50}, "added_cations_1e14_per_cm2": {"Be": 3.63, "Cs": 3.63}, "method": "Learned potentials made this structure. NEP89 quenched the two films, and PET-MAD relaxed them, and then, with every mass set to 25 u, melted the middle of the stack at 5000 K, held it at 3200 K for 4.5 ps, cooled it to 1400 K in 9 ps and then to 100 K, and relaxed it. r²SCAN at 500 eV (PAW, Γ point, dipole correction) then relaxed it for up to 12 steps, towards 0.12 eV/Å. Atoms tagged 0 stayed where the potentials put them, and those tagged 2 moved as one body. The undoped stacks' and crystalline oxides' values were calculated beforehand in the DFT code, with the same PAW files. A threshold shift is the vacuum step of a blank, which is the same stack with a layer of HfO₂, less this stack's.", "check_against_measurements": "This method missed its check: for six elements, differences between mean shifts were 0.32 V off, where 0.25 was allowed and predicting no change gives 0.44. That supports a large change's direction, and not its size. The other quantities are unchecked. No measured shift was compared for Be. No measured shift was compared for Cs.", "limits": "There is no silicon channel, gate metal or fixed charge, and the layer was put at the interface by hand. The potentials have no explicit long-range electrostatics. PET-MAD's energies favour large dipoles more than r²SCAN's do, so it probably exaggerates differences between layers. The slab's free faces can set its gap. The melt's height is fixed by an assumed volume for each oxide, which the added thickness mostly repeats.", "note": "This is one small glass. Its step scatters from glass to glass by 0.6 to 1.2 V, depending on the layer, so only the mean of many is a prediction. A state's shares are as the DFT code divides it among the atoms, and another division would give other shares.", "zero_of_the_shifts": "The blank only adds HfO₂ to HfO₂, which should shift nothing, yet its vacuum step lies 0.26 ± 0.05 V from that of the stack with no layer, for an unknown cause. So the zero of these shifts is unsure by about that much, and those from the blank were mostly more negative than the measured ones.", "threshold_shift_of_all_cells_V": {"mean": -1.373, "standard_error": 0.101, "cells": 124, "mean_from_the_stack_with_no_layer": -1.105}, "r2SCAN": {"vacuum_step_hafnia_less_silica_eV": 0.09, "slab_gap_eV": 3.722, "highest_filled_state_shares": {"O": 0.95, "Si": 0.0, "Hf": 0.03, "Be": 0.02, "Cs": 0.0}, "lowest_empty_state_shares": {"O": 0.73, "Si": 0.21, "Hf": 0.0, "Be": 0.01, "Cs": 0.05}, "threshold_shift_V": -1.867, "largest_force_left_eV_per_angstrom": 0.115, "dopants": {"Be": {"effective_coordination_number": 3.16, "oxygen_bond_angstrom": 1.577, "share_of_its_oxygens_on_Si": 0.42, "share_of_its_oxygens_on_Hf": 0.58}, "Cs": {"effective_coordination_number": 7.48, "oxygen_bond_angstrom": 3.171, "share_of_its_oxygens_on_Si": 0.7, "share_of_its_oxygens_on_Hf": 0.4}}, "Si_O_Si_bridges": 43, "oxygens_on_one_Si": 10, "O_O_bonds": 0}, "structure_from_the_learned_potentials": {"cell_angstrom": [10.5, 10.5, 29.0], "elements": "O O Si O Si Si Si O O O O Si O O O O O O O Si O Si O Si O Si Si O O Si O Si O O O O O Si O O Si O Si Si O O Si O O O O Si Si O O O Si O Si O O O O O O O O Si O Si Si O O O O O Hf O O Hf Hf Hf O O Hf O O O O O Hf O O Hf Hf Hf Hf O O O O O Hf O Hf O O O Hf O O O O O O O Hf Hf Hf Hf Hf O Hf Hf O O O O O O Hf O O Hf O O O Hf O O Hf O O O Be O O O Cs Cs Cs Be O Cs O Be O Be", "tags": "10101110010010010110101010010010010000111011101000000100111001110110001011212111111121122221121212111121122121122222111111212111111121111221111111111111111111", "positions_angstrom": [[3.605, 1.54, 10.023], [4.858, 1.587, 7.534], [4.938, 6.821, 9.43], [4.294, 5.002, 6.612], [0.8, 3.686, 11.39], [3.312, 2.175, 11.556], [7.811, 4.638, 15.773], [9.667, 4.363, 6.016], [8.791, 8.791, 8.16], [1.682, 2.331, 11.61], [9.619, 6.216, 7.68], [8.195, 3.984, 6.637], [4.146, 5.805, 10.376], [8.882, 0.385, 5.065], [7.023, 5.058, 6.281], [10.331, 3.487, 10.094], [2.601, 3.229, 5.8], [3.881, 1.171, 12.688], [7.912, 2.408, 10.432], [2.325, 1.642, 5.901], [9.058, 4.714, 14.716], [7.65, 1.052, 5.911], [2.147, 6.256, 17.559], [9.894, 7.629, 8.416], [6.567, 9.174, 12.6], [5.708, 5.776, 6.869], [1.197, 8.036, 6.14], [9.452, 6.346, 12.508], [0.794, 8.129, 7.738], [0.125, 5.529, 6.586], [5.409, 8.096, 10.311], [8.999, 10.402, 8.165], [2.305, 1.253, 7.504], [3.448, 6.366, 12.855], [0.942, 1.291, 5.158], [7.701, 0.554, 7.463], [5.988, 5.991, 8.456], [3.509, 1.893, 8.411], [6.991, 10.228, 10.256], [7.799, 7.662, 10.876], [3.326, 5.278, 11.684], [0.524, 9.231, 5.288], [6.666, 8.819, 11.071], [4.056, 0.166, 14.087], [10.396, 3.908, 12.722], [8.339, 3.732, 8.234], [10.108, 5.284, 13.592], [3.242, 3.494, 8.42], [4.696, 9.592, 6.977], [5.389, 7.23, 6.207], [7.774, 2.646, 5.858], [4.857, 0.524, 6.276], [4.173, 8.086, 6.885], [8.349, 5.099, 10.495], [3.883, 7.493, 8.378], [3.593, 0.827, 5.292], [8.735, 3.674, 9.792], [8.072, 4.328, 17.382], [8.929, 6.553, 10.991], [1.544, 5.079, 7.246], [6.196, 0.616, 5.377], [8.412, 0.595, 12.297], [3.886, 3.699, 11.835], [10.086, 7.196, 9.988], [0.556, 6.672, 5.519], [9.356, 0.42, 9.662], [0.85, 5.965, 14.268], [10.387, 0.167, 5.645], [2.803, 8.039, 6.024], [2.924, 4.26, 7.015], [8.16, 0.788, 10.739], [10.269, 0.291, 7.255], [3.074, 1.004, 19.313], [8.504, 1.055, 21.1], [6.073, 4.532, 22.111], [5.544, 0.31, 14.751], [1.798, 6.278, 23.088], [5.464, 8.304, 16.188], [4.746, 2.846, 17.291], [1.438, 6.296, 19.414], [6.513, 6.912, 17.508], [3.574, 1.053, 17.258], [2.796, 4.551, 15.412], [8.469, 8.031, 21.107], [9.483, 1.029, 22.866], [5.501, 0.36, 17.753], [0.562, 0.95, 19.9], [6.071, 1.031, 22.119], [8.269, 2.779, 23.213], [3.128, 8.03, 23.05], [6.961, 6.284, 21.493], [10.046, 9.774, 18.408], [7.008, 3.24, 15.568], [1.798, 9.775, 23.092], [4.048, 8.002, 21.125], [6.962, 2.78, 21.494], [1.452, 2.726, 19.405], [8.267, 6.274, 23.208], [5.354, 8.239, 18.622], [7.063, 6.029, 15.745], [7.443, 9.834, 19.507], [0.511, 4.51, 19.915], [9.485, 4.53, 22.853], [9.927, 6.306, 18.504], [6.722, 2.481, 17.461], [3.124, 1.027, 23.039], [0.047, 2.772, 22.15], [2.988, 4.443, 19.348], [6.962, 9.781, 21.496], [8.442, 4.529, 21.092], [2.539, 6.273, 21.239], [8.267, 9.775, 23.219], [0.046, 6.277, 22.152], [0.045, 9.775, 22.161], [6.071, 8.031, 22.12], [0.758, 4.525, 23.926], [4.024, 4.521, 21.178], [4.034, 1.06, 21.196], [6.793, 9.842, 16.099], [9.092, 4.545, 19.146], [3.367, 4.435, 17.23], [4.734, 5.923, 17.438], [9.483, 8.03, 22.862], [9.029, 8.082, 19.099], [3.126, 4.531, 23.038], [2.943, 7.942, 19.347], [5.008, 2.78, 20.674], [2.575, 9.767, 21.219], [0.496, 8.062, 19.912], [5.002, 6.248, 20.706], [3.655, 7.778, 17.266], [5.053, 9.848, 20.519], [0.758, 1.03, 23.935], [9.067, 0.943, 19.088], [2.562, 9.658, 17.489], [7.974, 0.944, 17.223], [7.956, 8.35, 17.32], [1.797, 2.776, 23.086], [0.757, 8.024, 23.933], [7.479, 6.351, 19.358], [1.571, 9.724, 19.335], [9.95, 2.73, 18.554], [7.427, 2.721, 19.386], [2.531, 2.732, 21.238], [5.814, 9.705, 18.96], [8.116, 9.83, 14.691], [3.006, 7.272, 15.296], [3.624, 9.195, 13.553], [2.257, 9.038, 10.827], [6.549, 3.22, 12.88], [0.144, 1.96, 15.232], [7.673, 10.047, 13.252], [2.144, 2.612, 17.499], [0.048, 8.452, 15.571], [1.762, 4.99, 11.239], [3.538, 7.686, 13.903], [3.101, 0.776, 15.279], [2.281, 5.888, 14.901]]}, "structure_after_r2SCAN": {"cell_angstrom": [10.5, 10.5, 29.0], "elements": "O O Si O Si Si Si O O O O Si O O O O O O O Si O Si O Si O Si Si O O Si O Si O O O O O Si O O Si O Si Si O O Si O O O O Si Si O O O Si O Si O O O O O O O O Si O Si Si O O O O O Hf O O Hf Hf Hf O O Hf O O O O O Hf O O Hf Hf Hf Hf O O O O O Hf O Hf O O O Hf O O O O O O O Hf Hf Hf Hf Hf O Hf Hf O O O O O O Hf O O Hf O O O Hf O O Hf O O O Be O O O Cs Cs Cs Be O Cs O Be O Be", "tags": "10101110010010010110101010010010010000111011101000000100111001110110001011212111111121122221121212111121122121122222111111212111111121111221111111111111111111", "positions_angstrom": [[3.577, 1.496, 9.984], [4.858, 1.587, 7.534], [4.913, 6.786, 9.42], [4.294, 5.002, 6.612], [0.741, 3.635, 11.301], [3.235, 2.13, 11.496], [7.636, 4.499, 15.503], [9.667, 4.363, 6.016], [8.791, 8.791, 8.16], [1.607, 2.274, 11.538], [9.619, 6.216, 7.68], [8.195, 3.984, 6.637], [4.115, 5.69, 10.255], [8.882, 0.385, 5.065], [7.023, 5.058, 6.281], [10.293, 3.417, 10.002], [2.601, 3.229, 5.8], [3.859, 1.11, 12.552], [7.843, 2.394, 10.39], [2.325, 1.642, 5.901], [9.029, 4.664, 14.654], [7.65, 1.052, 5.911], [1.973, 6.087, 17.199], [9.894, 7.629, 8.416], [6.548, 9.128, 12.53], [5.708, 5.776, 6.869], [1.197, 8.036, 6.14], [9.307, 6.34, 12.48], [0.794, 8.129, 7.738], [0.125, 5.529, 6.586], [5.345, 8.048, 10.325], [8.999, 10.402, 8.165], [2.305, 1.253, 7.504], [3.403, 6.34, 12.669], [0.942, 1.291, 5.158], [7.701, 0.554, 7.463], [5.988, 5.991, 8.456], [3.509, 1.893, 8.411], [6.936, 10.216, 10.196], [7.755, 7.651, 10.738], [3.25, 5.221, 11.555], [0.524, 9.231, 5.288], [6.627, 8.796, 11.004], [3.991, 0.06, 13.894], [10.283, 3.885, 12.582], [8.339, 3.732, 8.234], [10.019, 5.241, 13.491], [3.242, 3.494, 8.42], [4.696, 9.592, 6.977], [5.389, 7.23, 6.207], [7.774, 2.646, 5.858], [4.857, 0.524, 6.276], [4.173, 8.086, 6.885], [8.326, 5.08, 10.457], [3.883, 7.493, 8.378], [3.593, 0.827, 5.292], [8.702, 3.648, 9.782], [7.651, 4.414, 17.15], [8.876, 6.548, 10.943], [1.544, 5.079, 7.246], [6.196, 0.616, 5.377], [8.367, 0.584, 12.249], [3.79, 3.649, 11.746], [10.076, 7.188, 9.983], [0.556, 6.672, 5.519], [9.327, 0.418, 9.66], [0.795, 5.929, 14.067], [10.387, 0.167, 5.645], [2.803, 8.039, 6.024], [2.924, 4.26, 7.015], [8.098, 0.779, 10.7], [10.269, 0.291, 7.255], [2.854, 0.88, 18.975], [8.272, 0.899, 20.755], [5.846, 4.374, 21.765], [5.447, 0.22, 14.599], [1.571, 6.12, 22.742], [5.35, 8.103, 15.858], [4.569, 2.695, 16.894], [1.246, 6.124, 19.053], [6.365, 6.655, 17.119], [3.385, 0.915, 16.958], [2.792, 4.475, 15.016], [8.252, 7.899, 20.772], [9.256, 0.871, 22.519], [5.318, 0.228, 17.476], [0.35, 0.824, 19.546], [5.844, 0.873, 21.772], [8.042, 2.621, 22.866], [2.901, 7.872, 22.703], [6.734, 6.126, 21.146], [9.848, 9.618, 18.092], [7.083, 2.985, 15.304], [1.571, 9.617, 22.745], [3.829, 7.831, 20.803], [6.734, 2.622, 21.147], [1.244, 2.597, 19.046], [8.04, 6.115, 22.862], [5.228, 8.051, 18.266], [6.742, 5.781, 15.246], [7.235, 9.664, 19.159], [0.292, 4.355, 19.593], [9.258, 4.372, 22.507], [9.746, 6.14, 18.157], [6.508, 2.279, 17.159], [2.897, 0.869, 22.693], [-0.18, 2.613, 21.803], [2.77, 4.286, 18.998], [6.734, 9.623, 21.15], [8.212, 4.357, 20.746], [2.321, 6.11, 20.895], [8.04, 9.617, 22.872], [-0.181, 6.119, 21.806], [-0.182, 9.617, 21.815], [5.844, 7.873, 21.774], [0.531, 4.366, 23.579], [3.8, 4.363, 20.84], [3.811, 0.907, 20.859], [6.684, 9.65, 15.9], [8.877, 4.413, 18.825], [3.185, 4.281, 16.87], [4.564, 5.747, 17.153], [9.256, 7.872, 22.515], [8.838, 7.907, 18.78], [2.899, 4.373, 22.691], [2.756, 7.772, 19.014], [4.791, 2.623, 20.314], [2.356, 9.614, 20.873], [0.303, 7.896, 19.571], [4.782, 6.086, 20.358], [3.526, 7.623, 16.996], [4.83, 9.684, 20.158], [0.531, 0.872, 23.588], [8.873, 0.796, 18.768], [2.394, 9.511, 17.192], [7.789, 0.761, 16.949], [7.817, 8.101, 16.974], [1.57, 2.618, 22.74], [0.53, 7.866, 23.587], [7.305, 6.22, 19.07], [1.36, 9.574, 19.004], [9.708, 2.608, 18.166], [7.214, 2.552, 19.042], [2.311, 2.578, 20.891], [5.614, 9.525, 18.65], [8.086, 9.765, 14.569], [2.907, 7.218, 15.04], [3.616, 9.107, 13.286], [2.206, 9.075, 10.719], [6.399, 3.404, 12.703], [-0.278, 1.711, 14.957], [7.62, 10.029, 13.169], [1.951, 2.481, 17.136], [0.034, 8.414, 15.312], [1.694, 4.934, 11.1], [3.52, 7.62, 13.693], [2.921, 0.611, 14.997], [2.228, 5.833, 14.645]]}, "run_times": ["melt and quench of 2 cells with the learned potential PET-MAD, 64 runs (158 atoms): 2,095 to 4,221 s each on 4 vCPUs (AMD EPYC, Intel Xeon).", "r²SCAN relaxation, 125 runs (158 atoms): 93 to 1,151 s each on 16 vCPUs (AMD EPYC, Intel Xeon).", "HSE06 single point, 4 runs (158 atoms): 336 to 896 s each on 16 vCPUs (AMD EPYC, Intel Xeon)."]}